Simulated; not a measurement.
{"formula": "Ti6O7", "space_group": "P-1", "property": "altermagnetism and spin splitting", "method": {"name": "r²SCAN+U (U = 1.4 eV on Ti)", "program": "dft", "known_error": "Its classing of a given order agreed with a second analysis for all 137 antiferromagnets in our tests, so it is as sure as the calculated order and structure."}, "notes": ["These values belong to the calculated collinear order, which may well not be the real one, and another order would have others.", "The remaining notes are on the crystal's structure and ground state.", "r²SCAN+U can choose the wrong magnetic order, or give one to a crystal that really has none.", "A U can give moments to a compound with one d electron that really has none, as it does the metal SrVO₃, and VO₂, whose ions really pair.", "With a U, an order of the d orbitals can distort a crystal far more than it really does."], "caution": "The crystal's structure or ground state is in some doubt; see the notes after the results.", "values": {"is_altermagnet": false, "largest_spin_moment_within_a_sphere_μB": 0.54}, "structure": {"cell": {"a": 5.013, "b": 5.815, "c": 5.838, "alpha": 61.48, "beta": 75.11, "gamma": 75.13}, "sites": [["Ti", "2i", 0.2126, 0.6253, 0.622], ["Ti", "2i", 0.2421, 0.128, 0.6383], ["Ti", "2i", 0.2531, 0.6331, 0.1156], ["O", "1a", 0, 0, 0], ["O", "1b", 0, 0, 0.5], ["O", "1c", 0, 0.5, 0], ["O", "2i", 0.4939, 0.7501, 0.7364], ["O", "2i", 0.4968, 0.7196, 0.2733]], "relaxed_in": "r²SCAN+U (U = 1.4 eV on Ti)", "starting_structure": "a calculated one from the Open Quantum Materials Database"}, "ground_state": {"method": "r²SCAN+U", "program": "dft", "energy_above_hull_meV_per_atom": 48, "magnetic_order": "antiferromagnetic"}, "notes_on_the_results": {"notes": ["In the calculated order, spins are parallel out to 2.75 Å, and opposed in all of the Ti1–Ti3 pairs at 2.80 Å and in none of the Ti1–Ti2 pairs at 2.81 Å. An element's sites are numbered as they come in the structure. The real crystal's pattern can be another.", "It isn't an altermagnet, since a translation takes one spin's atoms to the other's, which makes the two spins' bands the same at every k-point. None of the orders that were searched is one.", "The remaining notes are on the crystal's structure and ground state.", "The crystal's relaxation began in space group C2/m with 13 atoms in the primitive cell, and didn't keep that symmetry.", "The lowest calculated mixture of competing phases rests on the fitted energy of Ti, with which that metal's compounds are usually off by 0.1 eV for each of its atoms, and seldom by over 0.3. Alloys and other metal-rich compounds of Ti are left out in r²SCAN+U, and one of them might lower the mixture.", "The crystal comes out as a metal with its U, which suits insulators: a U favours moments, and an order of charges or orbitals that would open a gap can be missed."]}}